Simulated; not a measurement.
{"formula": "CuGeO3", "space_group": "Pmma", "property": "infrared spectrum", "method": {"name": "r²SCAN+rVV10, from the harmonic vibrations at Γ and the Born charges, with those charges from Berry phases, and with the electronic permittivity in HSE06", "program": "our DFT code", "known_error": "In our tests of r²SCAN on 200 measured infrared and Raman lines of 41 crystals, half of the frequencies were within 1.6% and nine in ten within 7%, soft ones worst, but no intensity was compared with a measurement; none of those tests was on a magnet."}, "notes": ["In our tests HSE06's electronic permittivity was 5% below the measured one in MnO, and 7 to 25% below PBEsol+U's in four oxides.", "Only a few kinds of bond are examined in naming a mode's motion, so it may also stretch others.", "The lines are at their harmonic, transverse frequencies. Stability away from Γ wasn't calculated. Intensities are areas, averaged over directions and for a mole of the formula as it's written. A relative one has the largest as 100, and is null where symmetry forbids the line. Brackets give the direction of the field that is absorbed. Only the main shares of the kinetic energy are given.", "The remaining notes are on the crystal's structure and ground state.", "Without a U, the gap in r²SCAN+rVV10 of a compound with moments on an open d shell can be several times too narrow.", "r²SCAN+rVV10 can choose the wrong magnetic order, or give one to a crystal that really has none."], "caution": "Some of these results are doubtful; see the notes after them.", "structure": {"cell": {"a": 8.23, "b": 2.947, "c": 4.819}, "sites": [["Cu", "2a", 0, 0, 0], ["Ge", "2f", 0.25, 0.5, 0.4337], ["O", "2e", 0.25, 0, 0.6403], ["O", "4j", 0.0776, 0.5, 0.2222]], "relaxed_in": "r²SCAN+rVV10", "starting_structure": "a calculated one from the Materials Project"}, "values": {"infrared_active_lines": 13, "strongest_line_cm-1": 532, "its_intensity_km_per_mol": 612, "total_intensity_km_per_mol": 2495, "highest_polar_longitudinal_frequency_cm-1": 858, "lines": [{"frequency_cm-1": 59, "symmetry": "B3u (∥ a)", "relative_intensity": 0, "raman_active": false, "kinetic_energy": "Cu 62%, O 29%"}, {"frequency_cm-1": 97, "symmetry": "Au", "relative_intensity": null, "raman_active": false, "kinetic_energy": "Cu 73%, O 27%"}, {"frequency_cm-1": 109, "symmetry": "B2g", "relative_intensity": null, "raman_active": true, "kinetic_energy": "O 58%, Ge 42%"}, {"frequency_cm-1": 112, "symmetry": "B3g", "relative_intensity": null, "raman_active": true, "kinetic_energy": "Ge 82%, O 18%"}, {"frequency_cm-1": 129, "symmetry": "B1u (∥ c)", "relative_intensity": 0, "raman_active": false, "kinetic_energy": "Cu 86%"}, {"frequency_cm-1": 161, "symmetry": "B2u (∥ b)", "relative_intensity": 1, "raman_active": false, "kinetic_energy": "Ge 44%, Cu 41%, O 15%"}, {"frequency_cm-1": 183, "symmetry": "Ag", "relative_intensity": null, "raman_active": true, "kinetic_energy": "Ge 74%, O 26%"}, {"frequency_cm-1": 200, "symmetry": "B3u (∥ a)", "relative_intensity": 15, "raman_active": false, "kinetic_energy": "O 53%, Cu 43%"}, {"frequency_cm-1": 230, "symmetry": "B2g", "relative_intensity": null, "raman_active": true, "kinetic_energy": "O 82%, Ge 18%"}, {"frequency_cm-1": 281, "symmetry": "B3u (∥ a)", "relative_intensity": 14, "raman_active": false, "kinetic_energy": "O 75%, Cu 23%"}, {"frequency_cm-1": 289, "symmetry": "B1u (∥ c)", "relative_intensity": 4, "raman_active": false, "kinetic_energy": "O 40%, Cu 35%, Ge 25%"}, {"frequency_cm-1": 318, "symmetry": "B1u (∥ c)", "relative_intensity": 28, "raman_active": false, "kinetic_energy": "O 58%, Cu 41%"}, {"frequency_cm-1": 329, "symmetry": "Ag", "relative_intensity": null, "raman_active": true, "kinetic_energy": "O 100%"}, {"frequency_cm-1": 359, "symmetry": "B3u (∥ a)", "relative_intensity": 17, "raman_active": false, "kinetic_energy": "Cu 36%, Ge 35%, O 29%"}, {"frequency_cm-1": 387, "symmetry": "B1g", "relative_intensity": null, "raman_active": true, "kinetic_energy": "O 100%"}, {"frequency_cm-1": 409, "symmetry": "B3g", "relative_intensity": null, "raman_active": true, "kinetic_energy": "O 97%"}, {"frequency_cm-1": 418, "symmetry": "B2g", "relative_intensity": null, "raman_active": true, "kinetic_energy": "O 74%, Ge 26%"}, {"frequency_cm-1": 525, "symmetry": "Au", "relative_intensity": null, "raman_active": false, "kinetic_energy": "O 73%, Cu 27%"}, {"frequency_cm-1": 532, "symmetry": "B2u (∥ b)", "relative_intensity": 100, "raman_active": false, "kinetic_energy": "O 73%, Cu 25%"}, {"frequency_cm-1": 587, "symmetry": "Ag", "relative_intensity": null, "raman_active": true, "kinetic_energy": "O 80%, Ge 20%", "motion": "stretches Ge–O"}, {"frequency_cm-1": 596, "symmetry": "B1u (∥ c)", "relative_intensity": 28, "raman_active": false, "kinetic_energy": "O 79%, Ge 19%", "motion": "stretches Ge–O"}, {"frequency_cm-1": 714, "symmetry": "B3g", "relative_intensity": null, "raman_active": true, "kinetic_energy": "O 85%", "motion": "stretches Ge–O"}, {"frequency_cm-1": 716, "symmetry": "B2u (∥ b)", "relative_intensity": 67, "raman_active": false, "kinetic_energy": "O 86%", "motion": "stretches Ge–O"}, {"frequency_cm-1": 744, "symmetry": "B3u (∥ a)", "relative_intensity": 89, "raman_active": false, "kinetic_energy": "O 86%", "motion": "stretches Ge–O"}, {"frequency_cm-1": 805, "symmetry": "B1u (∥ c)", "relative_intensity": 44, "raman_active": false, "kinetic_energy": "O 90%", "motion": "stretches Ge–O"}, {"frequency_cm-1": 832, "symmetry": "Ag", "relative_intensity": null, "raman_active": true, "kinetic_energy": "O 94%", "motion": "stretches Ge–O"}, {"frequency_cm-1": 853, "symmetry": "B2g", "relative_intensity": null, "raman_active": true, "kinetic_energy": "O 86%", "motion": "stretches Ge–O"}]}, "measured": ["The measured highest Raman-active phonon that isn't an LO mode is 880 cm⁻¹, at room temperature, by Raman spectroscopy, on a powder (Meibohm et al., arXiv:0903.3901, 2009).", "A measured frequency includes anharmonicity, which a harmonic one leaves out, and a mode that the measurement doesn't see can lie higher."], "ground_state": {"method": "r²SCAN+rVV10", "program": "our DFT code", "energy_above_hull_meV_per_atom": 61, "magnetic_order": "antiferromagnetic"}, "notes_on_the_results": {"notes": ["By symmetry, the optical modes are 4Ag + B1g + 4B2g + 3B3g, seen in Raman spectra alone; 5B1u + 3B2u + 5B3u, seen in infrared spectra alone; and 2Au, seen in neither.", "The second strongest line, at 744 cm⁻¹, is 89% as strong as the strongest, so a small error could make them change places.", "The Born charges, as means over directions and each element's atoms, are 1.87 for Cu, 3.41 for Ge and −1.76 for O. A line's dipole needn't follow from the mean Born charges, since their principal values run from 1.27 to 2.42 for Cu and from −2.60 to −1.10 for O.", "The remaining notes are on the crystal's structure and ground state.", "The crystal's relaxation began in space group Pmna with 20 atoms in the primitive cell, and ended within 0.03 Å of the higher symmetry of space group Pmma.", "An estimate puts this formula's other structure higher. It rests on a stored DFT result in VASP's r²SCAN+rVV10, shifted by a fit to the scale of our DFT code's r²SCAN+rVV10. Only the shift depends on a structure that a learned potential relaxed."]}, "run_times": {"this_property": ["Our DFT code, r²SCAN+rVV10 finite-difference Γ-point phonons with their ground state (20 atoms, 72 k-points, spin-polarised): 2.7 min on 16 vCPUs (Intel Xeon).", "Our DFT code, r²SCAN+rVV10 single point with Berry-phase polarisation, 13 runs (20 atoms, 120 k-points, spin-polarised): 17 to 55 s each on 16 vCPUs, summing to 7.5 min.", "Our DFT code, HSE06 single point (20 atoms, 24 k-points, spin-polarised): 18 s on 16 vCPUs (AMD EPYC).", "Our DFT code, HSE06 DFPT permittivity and Born charges with their ground state (20 atoms, 24 k-points, further k-points of its own for the field's response, spin-polarised): 4.1 min on 32 vCPUs (Intel Xeon).", "Together these used 5.0 vCPU-hours."]}}